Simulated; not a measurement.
{"formula": "SmOF", "space_group": "R-3m", "property": "large polarons", "method": {"name": "r²SCAN, by Fröhlich's model and Feynman's solution of it, from the band masses, the Born charges and the vibrations at Γ", "program": "our DFT code", "known_error": "In our tests on six simple semiconductors and halides, the electrons' coupling lay within 20% of the value that follows from measurements in five (listed by Devreese, arXiv:cond-mat/0004497) and was half of it in CuCl (whose measured phonon we took from memory), and holes, edges of d or f bands and compounds of Pb, Bi or Po weren't tested; none of those tests used our PAW files with 4f in the core."}, "notes": ["With 4f held in the core, the band edges are those of the other electrons, and the real crystal may have a 4f level between them.", "Masses are in electron masses, at the polar phonons' energy from each band edge, and α is the Fröhlich coupling. The model leaves out short-range forces, which can trap a carrier whatever its α.", "Here k is in the reciprocal vectors of the cell that is given.", "The remaining notes are on the crystal's structure and ground state.", "Sm is calculated as trivalent, with its 4f electrons held in the core, so their moment and levels are left out. Its PAW file is pslibrary's, regenerated with an added f projector that was set by agreement with VASP.", "Sm's empty 4f level may really lie below the conduction band, and narrow the gap.", "The gap in r²SCAN is usually too narrow, unless a real 4f level lies inside it."], "caution": "Some of these results are doubtful; see the notes after them.", "values": {"electron_frohlich_coupling": 4.35, "electron_polaron_binding_meV": 280, "electron_polaron_mass_m_e": null, "hole_frohlich_coupling": 6.45, "hole_polaron_binding_meV": null, "hole_polaron_mass_m_e": null, "mean_longitudinal_polar_phonon_meV": 61}, "structure": {"cell": {"a": 3.898, "c": 19.401}, "sites": [["Sm", "6c", 0, 0, 0.2419], ["O", "6c", 0, 0, 0.1215], ["F", "6c", 0, 0, 0.3697]], "relaxed_in": "r²SCAN", "starting_structure": "a calculated one from the Materials Project"}, "ground_state": {"method": "r²SCAN", "program": "our DFT code", "energy_above_hull_meV_per_atom": 0, "magnetic_order_without_4f_moments": "none"}, "notes_on_the_results": {"notes": ["ε∞ is 3.34 and ε₀ is 12.4, and 1/ε∞ − 1/ε₀, as a mean over directions, is 0.219. The longitudinal polar modes that screen most lie between 39 and 70 meV.", "Electrons, at a point near k = (0.34, 0.34, 0): the conductivity mass is 1.3, and α uses ⟨√m⟩² = 1.7. Summed over the polar modes, α is 4.35, and with a mean phonon of 60 meV the length √(ħ/2mω) is 6.1 Å. The polaron is bound by 280 meV, and its mass is 9.5. With the band's anisotropy, the coupling is taken to add to the polaron's mass as α = 6.13 would in a round band. By direction and band, the masses run from about 0.79 to 28 or more, so one mass stands for them only roughly. The polaron's mass counts as no value, since at so strong a coupling it rises steeply with any error in α, and the carrier may trap itself.", "Holes, at a point near k = (0.33, 0.33, 0.5): the conductivity mass is 2.7, and α uses ⟨√m⟩² = 3.7. Summed over the polar modes, α is 6.45, and with a mean phonon of 60 meV the length √(ħ/2mω) is 4.1 Å. The polaron is bound by 442 meV, and its mass is 180. With the band's anisotropy, the coupling is taken to add to the polaron's mass as α = 9.16 would in a round band. By direction and band, the masses run from about 1.7 to 96 or more, so one mass stands for them only roughly. The polaron's binding and mass count as no value, since so strongly coupled a carrier may well trap itself and hop, which a large polaron's model doesn't describe."]}, "run_times": {"this_property": ["Our DFT code, r²SCAN DFPT Γ-point phonons, permittivity and Born charges with their ground state (6 atoms, 108 k-points): 70 s on 4 vCPUs (AMD EPYC).", "Our DFT code, r²SCAN single point with band energies, 4 runs (6 atoms, 108 k-points): from 5 s (bands at 1 k-point) to 9 s (bands at 197 k-points) on 4 vCPUs (AMD EPYC), summing to 28 s.", "Together these used 6.5 vCPU-minutes."]}}